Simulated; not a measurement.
{"formula": "Ti6Co5Rh", "space_group": "Immm", "property": "magnetic moments under pressure", "method": {"name": "r²SCAN, from cells of slightly less and more volume with the shape and atoms relaxed, at 0 K", "program": "dft", "known_error": "In our tests of r²SCAN on three strongly magnetic metals, the net moment's fall with pressure was within 12% of the measured one in two of them, but three times too small in YFe₂, and in 29 crystals whose d ln m/d ln V was 1 or more, another meta-GGA found no magnetic order in half, and typically differed by a factor of two in the rest."}, "notes": ["The remaining notes are on the crystal's structure and ground state.", "r²SCAN puts the magnetic metals Cr, Fe and Co too low in energy beside many of their compounds, so one that has been made can seem unstable, most of all where that element is among its competing phases.", "r²SCAN can give a metal moments that are too large, or that the real one lacks, and can choose the wrong order."], "structure": {"cell": {"a": 4.252, "b": 6.018, "c": 12.769}, "sites": [["Ti", "4g", 0, 0.2435, 0], ["Ti", "8l", 0, 0.2532, 0.3306], ["Co", "2b", 0, 0.5, 0.5], ["Co", "4i", 0, 0, 0.1659], ["Co", "4j", 0.5, 0, 0.3341], ["Rh", "2c", 0.5, 0.5, 0]], "relaxed_in": "r²SCAN", "starting_structure": "a calculated one from the Alexandria database"}, "values": {"log_moment_slope_with_log_volume": 2.0, "hydrostatic_bulk_modulus_GPa": 168}, "ground_state": {"method": "r²SCAN", "program": "dft", "energy_above_hull_meV_per_atom": 1, "magnetic_order": "ferromagnetic"}, "notes_on_the_results": {"notes": ["With 2% less and more volume (steps of 0.02 in ln V), and the shape and atoms relaxed, in the same magnetic order, the pressure changes by +3.50 and −3.21 GPa, which is a bulk modulus of 168 GPa. Each 1% of volume changes a by 0.34%, b by 0.33% and c by 0.34%.", "The integral of the spin density's size, which is 0.82 μB per atom, changes by −3.95% when squeezed and by +4.05% when stretched, so d ln m/d ln V is 2.00. The net moment changes by −0.005 and −0.001 μB per formula unit."]}, "run_times": {"this_property": ["r²SCAN relaxation in a fixed cell, 8 runs (12 atoms, 540 k-points, spin-polarised): from 21 s (1 step) to 2.2 min (3 steps) on 16 vCPUs, summing to 6.7 min."]}}